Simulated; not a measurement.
{"formula": "MnIr3", "space_group": "I4/mmm", "property": "magnetic moments under pressure", "method": {"name": "r²SCAN, from cells of slightly less and more volume with the shape and atoms relaxed, at 0 K", "program": "dft", "known_error": "In our tests of r²SCAN on three strongly magnetic metals, the net moment's fall with pressure was within 12% of the measured one in two of them, but three times too small in YFe₂, and in 29 crystals whose d ln m/d ln V was 1 or more, another meta-GGA found no magnetic order in half, and typically differed by a factor of two in the rest."}, "notes": ["The values leave out spin–orbit coupling.", "The remaining notes are on the crystal's structure and ground state.", "r²SCAN can give a metal moments that are too large, or that the real one lacks, and can choose the wrong order."], "caution": "The crystal's structure or ground state is in some doubt; see the notes after the results.", "values": {"log_moment_slope_with_log_volume": 1.04, "hydrostatic_bulk_modulus_GPa": 284}, "structure": {"cell": {"a": 3.817, "c": 7.659}, "sites": [["Mn", "2a", 0, 0, 0], ["Ir", "2b", 0, 0, 0.5], ["Ir", "4d", 0, 0.5, 0.25]], "relaxed_in": "r²SCAN", "starting_structure": "a calculated one from the Alexandria database"}, "ground_state": {"method": "r²SCAN", "program": "dft", "energy_above_hull_meV_per_atom": 16, "magnetic_order": "antiferromagnetic"}, "notes_on_the_results": {"notes": ["With 2% less and more volume (steps of 0.02 in ln V), and the shape and atoms relaxed, in the same magnetic order, the pressure changes by +5.97 and −5.41 GPa, which is a bulk modulus of 284 GPa. Each 1% of volume changes a by 0.33% and c by 0.33%.", "The integral of the spin density's size, which is 1.07 μB per atom, changes by −2.15% when squeezed and by +2.02% when stretched, so d ln m/d ln V is 1.04.", "The remaining notes are on the crystal's structure and ground state.", "Learned potentials relaxed some other structures of this formula and put them higher, and DFT didn't calculate them, so one may still be lower."]}, "run_times": {"this_property": ["r²SCAN relaxation in a fixed cell, 5 runs (8 atoms, 810 k-points, spin-polarised, 1 step): 11 to 13 s each on 16 vCPUs (AMD EPYC), summing to 62 s."]}}